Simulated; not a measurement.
{"formula": "C22H24N4O4Zn", "space_group": "P-1", "property": "point defect", "of": {"defect": "S on O's site", "site": ["O", "2i", 0.164, 0.1614, 0.0329]}, "method": {"name": "r²SCAN+rVV10 supercell at one k-point, searched from several starting structures in PBEsol, relaxed in VASP, given its energies by single points in our DFT code, corrected for its size, and set against HSE06's band edges", "program": "VASP 6.6.1 for the supercells' structures, with our DFT code for their energies, our DFT code for the band edges and the permittivity, and pydefect 0.10.1 for the correction", "known_error": "This sort of defect wasn't checked systematically, but donors' levels deeper than 0.1 eV were 0.4 eV from measured ones on average, and anion vacancies' 0.6 eV; formation energies were 0.5 eV off for Schottky and Frenkel pairs, nearly all in halides, and a like calculation of neutral oxygen vacancies was 0.8 eV off. All those tests but the oxygen vacancies' had VASP's energies for the supercells, and not our DFT code's. The cells weren't relaxed again in our DFT code, which would usually change the energies only slightly. A capture's relaxation and emission peak are more sensitive to that."}, "notes": ["Charges from +2 to −2 were calculated, in a supercell of 110 atoms whose images lie 9.2 Å apart. There, at one mean-value k-point, away from Γ, VASP relaxed 15 defect structures with PBEsol, and then, with r²SCAN+rVV10, the best at each charge that the defect held. A relaxation stops, often at its first step in the second functional, once it is predicted to gain under 4 meV more in the first or 8 meV in the second, and that gain is counted. One that runs out of steps may have up to 50 meV left. The size correction (after Kumagai and Oba) uses a static permittivity of 3.2 to 5.0 by axis. Of two sites it is on the one that is lowest at a charge of 0, by 0.11 eV in PBEsol. Its other charges were started only there, and on another site its levels may differ.", "The remaining notes are on the crystal's structure and ground state.", "The gap in r²SCAN+rVV10 is typically 20 to 30% too narrow, by our tests."], "caution": "Some of these results are doubtful; see the notes after them.", "structure": {"cell": {"a": 6.877, "b": 8.17, "c": 9.803, "alpha": 82.42, "beta": 73.13, "gamma": 75.07}, "sites": [["N", "2i", 0.0771, 0.0431, 0.4933], ["N", "2i", 0.2708, 0.8917, 0.8213], ["H", "2i", 0.0796, 0.6785, 0.4084], ["H", "2i", 0.0772, 0.4793, 0.3533], ["H", "2i", 0.0952, 0.7566, 0.7658], ["H", "2i", 0.162, 0.4688, 0.7777], ["H", "2i", 0.1966, 0.956, 0.2887], ["H", "2i", 0.2992, 0.5689, 0.2829], ["H", "2i", 0.3273, 0.3784, 0.0942], ["H", "2i", 0.3037, 0.2391, 0.5286], ["H", "2i", 0.35, 0.5, 0.9281], ["H", "2i", 0.3652, 0.6577, 0.5417], ["H", "2i", 0.471, 0.0169, 0.862], ["H", "2i", 0.5148, 0.2943, 0.9408], ["Zn", "1a", 0, 0, 0], ["C", "2i", 0.0409, 0.696, 0.2], ["C", "2i", 0.1145, 0.3577, 0.8369], ["C", "2i", 0.1287, 0.5972, 0.3184], ["C", "2i", 0.2018, 0.2901, 0.9511], ["C", "2i", 0.2113, 0.0284, 0.37], ["C", "2i", 0.2445, 0.7916, 0.734], ["C", "2i", 0.3566, 0.3727, 0.9793], ["C", "2i", 0.3956, 0.7379, 0.6093], ["C", "2i", 0.3915, 0.1019, 0.3382], ["C", "2i", 0.4216, 0.2061, 0.4293], ["C", "2i", 0.4506, 0.9405, 0.787], ["O", "2i", 0.1168, 0.8218, 0.1417], ["O", "2i", 0.164, 0.1614, 0.0329]], "relaxed_in": "r²SCAN+rVV10", "starting_structure": "a measured one from the Crystallography Open Database"}, "values": {"host_band_gap_eV": 2.87, "stable_charges": [1, 0], "transition_levels": [{"charges": "+1/0", "above_valence_band_eV": 0.23, "below_conduction_band_eV": 2.64}], "formation_energy_with_fermi_level_at_valence_band_top_eV": {"+1": 0.95, "0": 1.17}, "formation_energy_with_fermi_level_in_mid_gap_eV": 1.17, "growth_for_these_energies": {"chemical_potentials_from_elements_at_0_K_eV": {"S": -1.24, "O": -2.62}, "in_equilibrium_with": ["the phases into which the crystal would decompose, in its place", "elemental C", "solid CH₄ from the Materials Project", "solid NH₃ from the Materials Project", "solid ZnO from the Materials Project", "solid ZnS from the Materials Project"]}, "unpaired_electrons": {"+1": 1, "0": 0}, "capture_of_a_carrier": {"charge_before": 1, "captures": "electron", "zero_phonon_line_eV": 2.64, "relaxation_energy_eV": 0.18, "mean_phonon_energy_meV": null, "huang_rhys_factor": null, "classical_barrier_to_nonradiative_capture_eV": null, "emission_peak_if_radiative_eV": 2.46, "emission_width_at_300_K_eV": 0.23}}, "ground_state": {"method": "r²SCAN+rVV10", "program": "our DFT code", "energy_above_hull_meV_per_atom": 207, "magnetic_order": "none"}, "notes_on_the_results": {"notes": ["Aligned by the mean electrostatic potential, HSE06's valence-band top lies 0.62 eV below r²SCAN+rVV10's, and its conduction-band bottom 0.41 eV above r²SCAN+rVV10's, whose gap is 1.84 eV with the supercell's settings. Unless it is said below, a deep level stays put while those edges move, so its depth changes by that edge's shift.", "The formation energies and levels are from single points in our DFT code with r²SCAN+rVV10, at the same k-point, on the structures that VASP relaxed: the perfect cell's and the defect's at charges of +2, +1 and 0. The elements' energies are our DFT code's too, as the chemical potentials are. The structures, the spins, the orbitals that decide which states count and the relaxation that follows a capture are VASP's. So are r²SCAN's own gap and band edges above, and the energy by which the perfect crystal traps a carrier, which therefore compares only roughly with the energies here.", "At a charge of 0, it has 1 C at 1.69 Å, where O had 1 C at 1.27 Å, and lies 0.4 Å off the site, and 2 H atoms have moved 0.6 to 0.7 Å away from the defect's site. At a charge of +1, with one unpaired electron and 31% of the atoms' spin on one S and one O, it has 1 C at 1.69 Å, where O had 1 C at 1.27 Å, and lies 0.4 Å off the site, and 2 H atoms have moved 0.6 to 0.7 Å away from the defect's site.", "By these energies the crystal can't form from H₂, N₂ and O₂ at 1000 K and 1 bar (−0.71 eV for H, −1.03 eV for N and −1.10 eV for O), so, of the growths that its competing phases allow, the one that needs the least of those gases is taken, whether or not it is the best. These energies put the crystal 207 meV per atom above its competing phases of other formulas, so it is taken as level with them, which narrows the chemical potentials' range or fixes them.", "At a charge of +1 the defect can capture an electron from the conduction-band bottom, which frees 2.64 eV. The atoms then move, by 0.9 amu^½ Å in mass-weighted distance, and give 0.18 eV to phonons, so the emission peaks at 2.46 eV. Of that relaxation, 0.11 eV is the correction for the cell's size, mostly for the ions' polarisation beyond it. The motion and its forces are only those within the cell. They relax too little within the cell for the phonons' energy to be told from noise, but by a classical estimate the band is 0.23 eV wide at half its height at 300 K. As it came, that energy is 72 meV, for a Huang–Rhys factor of 2.5, which is only for information. The two states' parabolas cross 8.5 eV up, which is the classical barrier to capture without light. Any error in HSE06's gap passes into these energies. With so little relaxation the barrier can't be told from noise either. In our tests in GaN, this method's emission peaks were 0.15 to 0.9 eV too low.", "With the Fermi level at the valence-band top, the formation energy is 2.99 eV at a charge of +2. By these runs that charge is never stable, and in a larger cell the defect may not keep it.", "No growth is in equilibrium with so unstable a crystal. Its own atoms' chemical potentials are on average 0.21 eV higher than those that are used, and one element's may be many times that, which would shift the formation energies, but not the levels. The supercell's shape and volume were held, and the strain around this S reaches its images, so the formation energies may be too high or too low.", "The level (+1/0) lies inside r²SCAN's own valence band, and would leave the gap if it moved with that edge to HSE06's. By this method, the last hole at a charge of +1 is bound hardly more deeply, if at all, than one that traps itself in the perfect crystal, which gains 0.23 eV with its self-interaction avoided. So it may belong or pass to the host, and that charge may not be stable. An electron that might trap itself beside it wasn't sought. Only the nearest neighbours are listed, so longer bonds may be left out. HSE06 often makes so wide a gap too narrow, by a few tenths of an eV or, in the widest, by over 2 eV, so levels may lie further from one edge or both than is given, and one just inside the true gap may be missed. The edges' error also passes into the formation energies of charged states, and of those with a shallow or localised carrier.", "The remaining notes are on the crystal's structure and ground state.", "Its volume ends 7% smaller than in the measured structure from which it began. The calculation leaves out thermal and zero-point expansion."]}, "run_times": {"this_property": ["Our DFT code, r²SCAN single point, 2 runs (55 atoms): 8 s (18 k-points) and 20 s (96 k-points) on 16 vCPUs (AMD EPYC).", "Our DFT code, r²SCAN single point with band energies, 3 runs (55 atoms): from 11 s (18 k-points, bands at 30 k-points) to 22 s (18 k-points, bands at 92 k-points) on 16 vCPUs, summing to 48 s.", "Our DFT code, HSE06 single point with band energies (55 atoms, 18 k-points, bands at 2 k-points): 3.2 min on 32 vCPUs (Intel Xeon).", "Our DFT code, r²SCAN DFPT Γ-point phonons, permittivity and Born charges with their ground state (55 atoms, 32 k-points, further k-points of its own for the field's response): 3.3 min on 16 vCPUs (Intel Xeon).", "pydefect, finite-size charge corrections, 14 runs: 2 to 3 s each on 4 vCPUs, summing to 35 s.", "Our DFT code, r²SCAN+rVV10 single point, 4 runs (110 atoms, 1 k-point): from 16 s (charged cell) to 2.2 min (spin-polarised, charged cell) on 4 vCPUs (Intel Xeon), summing to 3.5 min.", "Our DFT code, r²SCAN+rVV10 single point with band energies (55 atoms, 48 k-points, bands at 4 k-points): 89 s on 4 vCPUs (Intel Xeon).", "Its runs, timed or not, include those on the perfect crystal, and any on an element, but not those behind its hull of competing phases."]}}